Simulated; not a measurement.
{"formula": "ScCo2", "space_group": "Fd-3m", "property": "a structure, formation energy and energy above competing phases from up to four learned potentials", "method": {"name": "a look by learned potentials, starting from the crystal as relaxed in r²SCAN", "program": "UPET 0.3.1; MACE 0.3.16; ASE 3.30", "run_in": "the learned potential PET-OMATPES", "as_run": ["Learned potentials relaxed the crystal again, with its symmetry kept, so the structure and all values here come from their relaxations and not from DFT's. They give no moments and no gap. This is PET-OMATPES's structure."], "in_general": "Up to four learned potentials, and not DFT, relax the crystal, its elements and its likeliest competing phases: PET-MAD 1.6 and PET-OMATPES, which learned r²SCAN, and PET-OMat and MACE-MPA-0, which learned PBE. The first that suits it gives the values. None has dispersion or tells magnetic orders apart. For nine in ten dense, nonmagnetic crystals, volume was within 1% of r²SCAN's, and energy above competing phases within 25 meV per atom. ASE relaxes each structure, and our own scripts compare their energies. A gas is taken as a solid, with a fixed correction to r²SCAN's gas in the potentials that learned that functional.", "caveats": ["In our tests against r²SCAN, PET-OMATPES's formation energies were typically 0.1 eV too low for each Co (with a scatter of 0.1)."]}, "notes": ["potential | learned from | space group | volume (Å³ per atom) | formation energy (eV per atom) | height above the lowest mixture (meV per atom) | height above the formula's lowest other listed structure (meV per atom)", "In our tests against r²SCAN, PET-OMATPES's formation energies were typically 0.1 eV too low for each Co (with a scatter of 0.1).", "Fixed settings of the potentials' relaxations of a crystal and its competing phases, unless a run says otherwise: BFGS moves the atoms and the cell together, in steps of up to 0.15 Å, until the forces are under 0.003 eV/Å or ten energies in a row lie within 0.04 meV per atom. It stops after 300 steps, or fewer in a cell of over 20 atoms, and has then settled only if its energy moved by under 2 meV per atom in the last fifth of those steps."], "structure": {"origin_choice": 2, "cell": {"a": 6.897}, "sites": [["Sc", "8a", 0.125, 0.125, 0.125], ["Co", "16d", 0.5, 0.5, 0.5]], "relaxed_in": "r²SCAN", "starting_structure": "a measured one from the Crystallography Open Database"}, "values": {"volume_in_a_learned_potential_at_its_own_relaxed_structure_in_Å³_per_atom": 13.73, "formation_energy_in_a_learned_potential_at_its_own_relaxed_structures_in_eV_per_atom": -0.281, "energy_above_competing_phases_in_a_learned_potential_at_its_own_relaxed_structures_in_meV_per_atom": -44}, "notes_on_the_results": {"notes": ["Learned potentials relaxed the crystal again, with its symmetry kept, so the structure and all values here come from their relaxations and not from DFT's. They give no moments and no gap. This is PET-OMATPES's structure.", "Relaxed ScCo₂: space group Fd-3m, 6 atoms in the primitive cell, 13.73 Å³ per atom, 6.56 g/cm³", "{\"group\": \"Fd-3m\", \"origin\": 2, \"cell\": {\"a\": 6.908}, \"sites\": [[\"Sc\", \"8a\", 0.125, 0.125, 0.125], [\"Co\", \"16d\", 0.5, 0.5, 0.5]]}", "Neighbours: Sc has 12 Co at 2.86 Å and 4 Sc at 2.99 Å. Co has 6 Co at 2.44 Å and 6 Sc at 2.86 Å [icosahedron].", "PET-OMATPES | r²SCAN | Fd-3m | 13.73 | −0.281 | −44 | −4", "PET-OMat | PBE | Fd-3m | 13.61 | −0.352 | −64 | −3", "MACE-MPA-0 | PBE | Fd-3m | 13.65 | −0.353 | −66 | −4", "Each potential's energies are on its own scale. It relaxed the elements too, and the listed phases that were likeliest to compete: 5 compounds of other formulas and 2 other structures of this formula. In PET-OMATPES the energy above these competing phases is −44 meV per atom, which is the height above the mixture. The crystal lies within 5 meV per atom of the lowest other listed structure in that potential, which counts as a tie.", "PET-MAD is left out, since it learned from calculations without spin. Given the above, the following numbers count as no result, and can be far off. PET-MAD gave a volume of 13.02 Å³ per atom, a formation energy of −0.498 eV per atom, a height of −75 meV per atom above the lowest mixture and a height of 0 meV per atom above the formula's lowest other listed structure.", "In PET-OMATPES, PET-OMat and MACE-MPA-0, the lowest mixture is 67% ScCo₃ (structure by analogy, space group R-3m) and 33% ScCo (from the Materials Project, space group Pm-3m), by atoms. In PET-MAD, it is 67% ScCo₃ (structure by analogy, space group P6_3/mmc) and 33% ScCo (from the Materials Project, space group Pm-3m), by atoms. In each potential, the formula's lowest other listed structure is ScCo₂ (structure by analogy, space group P6_3/mmc).", "Relaxing the crystal took 2 steps in PET-OMATPES (from PET-OMat's result), 2 steps in PET-OMat and 2 steps in MACE-MPA-0."]}, "run_times": {"this_calculation": ["The learned potentials MACE-MPA-0, PET-MAD, PET-OMat and PET-OMATPES, relaxation in each, 12 runs: from 15 s (2 atoms) to 51 s (36 atoms) on 4 vCPUs (AMD EPYC), summing to 6.0 min."]}}